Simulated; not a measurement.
{"formula": "Ag3InAl", "space_group": "P2_1/c", "property": "orbital make-up of the electronic states", "method": {"name": "r²SCAN, with Löwdin's projections of the states", "program": "our DFT code", "known_error": "In our tests on 61 crystals, our DFT code and VASP agreed within 0.05 eV on a centre and 1 point on a share nine times in ten, but another choice of orbitals often changes a share by 10 to 60% of itself, and typically moves a centre by 0.1 eV, or by 0.3 for an early metal's d and 0.7 for a metal's p."}, "notes": ["Our DFT code projects the states on free atoms' orbitals, made orthogonal by Löwdin's method, and our own script averages over energy, so counts and shares are approximate.", "A shell's centre is the mean energy of the middle 80% of its filled states, over all its element's atoms, and its marks are the means around their 10% and 90% points. Its count includes its share of the bonds, so a formally empty shell has one too.", "Energies are from the Fermi level, and states are counted down to −12 eV, or −17 for In 5s, In 5p and Al 3p. A shell may have gaps between its marks, so its centre is a mean and needn't be a level. Weight in a distant band can pull a mark far out, and the centre too.", "Densities of states are of both spins, and are converged to about 5%, except beside narrow peaks and in dips. Those at the Fermi level are averaged over about 0.1 eV, so beside a steep edge they take in its tail.", "The rest of the states lies in shells that aren't named, such as most elements' outer s, or in no orbital, as between the atoms. Most metals' empty p shells aren't projected on, so their neighbours' counts and shares take in part of that weight.", "These states are calculated without spin–orbit coupling, which would split In 5p."], "structure": {"cell": {"a": 7.269, "b": 5.8, "c": 9.773, "beta": 119.25}, "sites": [["Ag", "4e", 0.0057, 0.126, 0.2513], ["Ag", "4e", 0.2142, 0.1281, 0.0597], ["Ag", "4e", 0.4024, 0.6281, 0.8536], ["In", "4e", 0.2082, 0.6353, 0.0559], ["Al", "4e", 0.3846, 0.1236, 0.8574]], "relaxed_in": "r²SCAN", "starting_structure": "a calculated one from the Alexandria database"}, "values": {"filled_shells": {"Ag 4d": {"electrons_per_atom": 9.8, "centre_eV": -5.46, "lower_mark_eV": -6.6, "upper_mark_eV": -4.3}, "In 5s": {"electrons_per_atom": 1.2, "centre_eV": -6.14, "lower_mark_eV": -9.1, "upper_mark_eV": -1.2}, "In 5p": {"electrons_per_atom": 2.5, "centre_eV": -3.79, "lower_mark_eV": -7.4, "upper_mark_eV": -0.7}, "Al 3p": {"electrons_per_atom": 2.5, "centre_eV": -3.69, "lower_mark_eV": -7.6, "upper_mark_eV": -0.6}}, "states_at_the_fermi_level_per_eV_per_atom": 0.29, "mean_states_per_eV_per_atom_in_ranges_from_the_fermi_level": {"−1.5 to 0 eV": 0.29, "−0.3 to 0 eV": 0.27, "0 to 0.3 eV": 0.3, "0 to 1.5 eV": 0.31}, "shares_at_the_fermi_level_percent": {"Al 3p": 26, "In 5p": 23, "Ag 4d": 12, "In 5s": 11, "the rest": 29}, "states_at_the_fermi_level_per_eV_per_atom_of_its_element": {"Ag 4d": 0.056, "In 5s": 0.15, "In 5p": 0.33, "Al 3p": 0.37}}, "ground_state": {"method": "r²SCAN", "program": "our DFT code", "energy_above_hull_meV_per_atom": 72, "magnetic_order": "none"}, "notes_on_the_results": {"notes": ["Within 1.5 eV of the Fermi level the density of states, per eV and atom and averaged over about 0.1 eV, is highest (0.33) at +1.00 eV. Within 1.5 eV of the Fermi level it is lowest (0.27) at −0.10 eV."]}, "run_times": {"this_property": ["Our DFT code, r²SCAN single point with density of states (20 atoms, 120 k-points, 960-point k-mesh for the density of states): 3.2 min on 16 vCPUs (Intel Xeon)."]}}